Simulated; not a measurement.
{"title": "First ligand exchange, on hydroxylated anatase TiO₂(001), with 4.7 terminal OH per nm²: ZrCp(NMe₂)₃ binds at O–H and loses NMe₂ as HNMe₂", "sort": "first ligand exchange", "process": "Steps of this sort occur in a precursor's half-cycle of atomic layer deposition. These molecules and this surface are one of many combinations that were calculated for comparison, and need not be a working process.", "equation": "O–H* + ZrCp(NMe₂)₃ → O–Zr(C₅H₅)(NMe₂)₂* + HNMe₂", "notation": "A star marks what is bound to the surface. Cp is cyclopentadienyl and NMe₂ is dimethylamido.", "surface": "hydroxylated anatase TiO₂(001), with 4.7 terminal OH per nm²", "molecules": ["ZrCp(NMe₂)₃, (cyclopentadienyl)tris(dimethylamido)zirconium", "HNMe₂, dimethylamine"], "series": [{"series": "on several surfaces: ZrCp(NMe₂)₃ binds at X–H and loses NMe₂ as HNMe₂", "what_changes": "the surface", "here": "hydroxylated anatase TiO₂(001), with 4.7 terminal OH per nm²"}, {"series": "on hydroxylated anatase TiO₂(001), with 4.7 terminal OH per nm²: M(C₅H₅)(NMe₂)₃ binds at O–H and loses NMe₂ as HNMe₂", "what_changes": "the central atom M", "here": "Zr"}, {"series": "on hydroxylated anatase TiO₂(001), with 4.7 terminal OH per nm²: a precursor of Zr binds at O–H and loses NMe₂ as HNMe₂", "what_changes": "the rest of the precursor", "here": "ZrCp(NMe₂)₃"}], "method": {"slab": "The slab was cut from the bulk crystal, with 4 trilayers, of which the lowest 2 are held. Split water has opened every third row of its Ti–O–Ti bridges, at places that were sought with the learned potential PET-MAD and ranked in r²SCAN+rVV10. Its back has the same ending, which is held too. The cell has r²SCAN+rVV10's own lattice constants. The spacing of the opened rows is this cell's, and the slab leaves out the real clean face's reconstruction. One OH in six gives no hydrogen bond. For this record DFT relaxed all but the 63 held atoms of the slab's 126 (Ti₃₆H₁₂O₇₈), in a periodic cell of 11.33 by 11.33 Å at 90° (1.28 nm²) that is 32.5 Å high.", "dft": "Plane-wave PAW DFT in our DFT code, with a cutoff of 540 eV (around which the plane waves fade out), a 2×2 mesh of k-points shifted from Γ by 0.5 and 0.5 of a step, Gaussian smearing of 0.01 eV and a dipole correction. Each gas is one molecule in a box, at the same cutoff. Structures were converged on r²SCAN+rVV10's own forces, to 0.03 eV/Å unless a doubt says otherwise, by our optimiser, in which a learned potential only chooses the next point. Each energy is then a single point with a search for lower electronic states, magnetic ones included. The values in HSE06-D3(BJ), rev-vdW-DF2 and RPBE are such single points on r²SCAN+rVV10's structures, and not those methods' own minima or saddles. RPBE has no dispersion term, so can put a state that dispersion binds, as it does a large adsorbed molecule, far too high. The values on a finer k-mesh are single points on the same structures. VASP 6.6.1 repeated r²SCAN+rVV10's single points, with its own PAW datasets and a cutoff of 600 eV.", "search": "Paths were searched with the potential PET-MAD (PET-MAD-S 1.6, learned from r²SCAN without spin), with D3(BJ) added. From 26 choices of reacting atoms it relaxed 224 poses with the bonds half made, tried to climb from 32 of them to saddles, and drove the bonds from 20 other starts, and found 23 paths, repeats included. The choices were of these sorts: at an OH bonded to one Ti, with that group's own hydrogen; at an OH bonded to one Ti, with the proton of a neighbour, an OH bonded to one Ti; at an OH bonded to one Ti, with that group's own hydrogen, from a start that also touches an OH bonded to one Ti; at an OH bonded to one Ti, with that group's own hydrogen, from a start that also touches an O atom bonded to three Ti. A second learned potential made 184 further searches for saddles and relaxed 200 poses of the adsorbed gas. The path that is given began as the second potential's proposal. 4 of the lowest paths were then tried in DFT. The record gives one that runs downhill from the gas if there is one, and otherwise the lowest, preferring those without side reactions. A lower path, or another reaction altogether, may exist. Any barrier between the gas and the path's start wasn't searched for in DFT.", "zero_point_terms": "They are harmonic, from the vibrations of 16 atoms at and around the reacting bonds, with all the others held. Each is for r²SCAN+rVV10's own states, and needn't suit a method whose value is between others. None is given for a value whose free molecule isn't wholly among those atoms.", "warnings": "The optimiser's points go through the program's interface for dynamics, which can warn of a trajectory's energy whenever the search jumps to an unrelated structure. A real change of electronic state at a given structure shows against its single point, and is then listed as a doubt."}, "known_errors": ["This sort of step missed our check against measurements. Against 4 measured apparent activation energies, of silanes with silica's OH and of water with Al–CH₃, with zero-point terms added, r²SCAN+rVV10 was off by 0.27 eV on average (31% of their mean size), and too low in 2. On the same structures the error was 0.26 eV (30%) in HSE06-D3(BJ), 0.28 eV (33%) in rev-vdW-DF2, 0.48 eV (56%) in RPBE. Of 5 differences over 0.3 eV between those cases, r²SCAN+rVV10 had the right sign in 3, and was off by 0.45 eV (55%) on average. One reference was measured in supercritical CO₂, and one is our slope through two measured rates. No barrier of a metal precursor, or on a nitride, was checked. As a rough test of energies, one molecule's ligand exchanges in r²SCAN+rVV10 released this share of a whole cycle's measured heat, which includes the film's condensation: 72% for Al₂O₃.", "In 97 random steps of this kind, searched with one potential, a second search with twice the tries found a path more than 0.1 eV lower, or one with no barrier, in 16, where barriers averaged 0.9 eV. Three slower ones hadn't ended, and neither search can find a mechanism that wasn't among its routes.", "On our structures, mostly of non-metals, VASP's single points repeated 133 of r²SCAN+rVV10's barriers to 0.008 eV on average (1% of their mean size), and 159 reaction energies to 0.012 eV (1%). A finer k-mesh moved such values by under 0.01 eV on average (under 1%), and by 0.17 eV at most.", "Energies are electronic ones, extrapolated to no smearing, with no zero-point, thermal or entropy terms and no spin–orbit coupling. They hold for this slab and coverage, and the slab's size wasn't varied for this case."], "reacting_bonds": {"site_and_mechanism": "at an OH bonded to one Ti, with the proton of a neighbour, an OH bonded to one Ti", "bonds_to_form": ["H125–N148", "Zr127–O117"], "bonds_to_break": ["O118–H125"], "bonds_free_to_break_or_stay": ["Zr127–N148"]}, "outcome": "No barrier was found along this path. DFT followed it downhill to the reacted state. It starts 0.61 eV below the reactants apart, with the gas's nearest atom 2.3 Å from one of the surface's. The gas can also stay whole, as the adsorbed complex, and the barrier from that is unknown. The path's largest rise is from the path's end to the products apart.", "values": [{"quantity": "barrier from the path's start to its end", "definition": "No saddle was found, in r²SCAN+rVV10. The other methods didn't test that.", "eV": {"r²SCAN+rVV10": 0.0}}, {"quantity": "largest rise", "definition": "Each method's own largest rise from one state to a later one, between the reactants and the products, among the states that it calculated, but for the adsorbed complex. In r²SCAN+rVV10 it's from the path's end to the products apart.", "eV": {"r²SCAN+rVV10": 0.31, "HSE06-D3(BJ)": 0.11, "rev-vdW-DF2": 0.13, "RPBE": 0.48, "r²SCAN+rVV10 on a finer k-mesh": 0.31, "r²SCAN+rVV10 in VASP": 0.32}, "agreement": "The slab's 3 methods with dispersion span 0.20 eV, or 65% of r²SCAN+rVV10's value.", "zero_point_term_to_add_eV": {"r²SCAN+rVV10": -0.12}}, {"quantity": "adsorption energy", "definition": "The energy of the adsorbed complex less that of the reactants apart. It's negative where the gas binds, before it reacts. Places near the reacting sites were searched, and DFT also began from the lowest pose of a separate search over the whole face.", "eV": {"r²SCAN+rVV10": -1.16, "HSE06-D3(BJ)": -1.27, "rev-vdW-DF2": -0.8, "RPBE": 1.31, "r²SCAN+rVV10 on a finer k-mesh": -1.16, "r²SCAN+rVV10 in VASP": -1.18}, "agreement": "The slab's 3 methods with dispersion agree on the sign, and span 0.47 eV, or 41% of r²SCAN+rVV10's value. RPBE, without dispersion, has the opposite sign to r²SCAN+rVV10."}, {"quantity": "reaction energy", "definition": "The energy of the products apart less that of the reactants apart. It's negative where the step releases energy. The surface after was relaxed from this path's end, and may not be in its lowest form.", "eV": {"r²SCAN+rVV10": -1.43, "HSE06-D3(BJ)": -1.63, "rev-vdW-DF2": -1.31, "RPBE": -0.47, "r²SCAN+rVV10 on a finer k-mesh": -1.43, "r²SCAN+rVV10 in VASP": -1.45}, "agreement": "The slab's 3 methods with dispersion agree on the sign, and span 0.32 eV, or 22% of r²SCAN+rVV10's value. RPBE, without dispersion, has the same sign as r²SCAN+rVV10."}, {"quantity": "reaction energy to the lowest product found", "definition": "The same equation's energy, to the lowest product of a separate search over sites and conformers, which a learned potential proposed and DFT relaxed. No path to that product was calculated. This case's series take this value. Its route or site, before it relaxed: at an OH bonded to one Ti, with that group's own hydrogen, from a start that also touches an O atom bonded to three Ti. In it O96 is bonded to Ti105, Ti108 and Ti81; O119 is bonded to Ti108 and Zr127.", "eV": {"r²SCAN+rVV10": -1.87, "HSE06-D3(BJ)": -2.04, "rev-vdW-DF2": -1.68, "RPBE": -0.79, "r²SCAN+rVV10 on a finer k-mesh": -1.87, "r²SCAN+rVV10 in VASP": -1.88}, "agreement": "The slab's 3 methods with dispersion agree on the sign, and span 0.36 eV, or 19% of r²SCAN+rVV10's value. RPBE, without dispersion, has the same sign as r²SCAN+rVV10."}, {"quantity": "reaction energy before anything leaves", "definition": "The energy of the path's end less that of the reactants apart.", "eV": {"r²SCAN+rVV10": -1.74, "HSE06-D3(BJ)": -1.74, "rev-vdW-DF2": -1.44, "RPBE": 0.48, "r²SCAN+rVV10 on a finer k-mesh": -1.74, "r²SCAN+rVV10 in VASP": -1.76}, "agreement": "The slab's 3 methods with dispersion agree on the sign, and span 0.30 eV, or 17% of r²SCAN+rVV10's value. RPBE, without dispersion, has the opposite sign to r²SCAN+rVV10."}, {"quantity": "desorption energy of what leaves", "definition": "The energy of the products apart less that of the path's end. It includes the surface's relaxation afterwards, and no barrier to it was searched for.", "eV": {"r²SCAN+rVV10": 0.31, "HSE06-D3(BJ)": 0.11, "rev-vdW-DF2": 0.13, "RPBE": -0.95, "r²SCAN+rVV10 on a finer k-mesh": 0.31, "r²SCAN+rVV10 in VASP": 0.32}, "agreement": "The slab's 3 methods with dispersion agree on the sign, and span 0.20 eV, or 65% of r²SCAN+rVV10's value. RPBE, without dispersion, has the opposite sign to r²SCAN+rVV10.", "zero_point_term_to_add_eV": {"r²SCAN+rVV10": -0.12}}], "notes": ["DFT's first path had no barrier, and ended on the surface, before anything left, at -1.74 eV from the reactants apart in r²SCAN+rVV10. It then tried the proposed paths whose products the potential put lower. That gave a path whose saddles and end reach -1.64 eV, and whose last energy, with any further reactions, is -1.70 eV. It was less sound or not clearly better, so this record gives the first. The first's last energy is -1.43 eV."], "states": {"about": "All of these are r²SCAN+rVV10's, unless a key names another method. An atom's number is its place in the cell, and a bonded neighbour is any atom within about 1.3 times the sum of the covalent radii, which at a saddle can be a mere contact. Energies count from the surface before the step, with any arriving gas far away. Stiff vibrations are the harmonic ones above 1300 cm⁻¹, of the atoms around the reacting bonds alone. A slab's gap and edges are those of the whole thin slab at its k-points, surface states and underside included, so they aren't the material's own. Those points omit Γ, so they can overstate even the slab's gap, and serve only to compare states. Where a molecule has no bound empty level, its LUMO is a state of its box. The dipole is the whole cell's, and is positive where its positive end is on top.", "in_order": [{"state": "the surface before the step", "is": "a minimum", "lengths_Å": {"O118–H125": 0.97}, "stiff_vibrations_per_cm": [2970, 3619], "bonded_neighbours_Å": {"O117": "H120 1.00, Ti107 1.77", "O118": "H125 0.97, Ti104 1.84", "H125": "O118 0.97"}, "bader_charges_e": {"O117": -1.17, "O118": -1.18, "H125": 0.62}, "gap_eV": {"r²SCAN+rVV10": 3.1, "HSE06-D3(BJ)": 4.25}, "band_edges_from_the_vacuum_eV": {"r²SCAN+rVV10": {"highest_filled": -8.0, "lowest_empty": -4.9}, "HSE06-D3(BJ)": {"highest_filled": -8.79, "lowest_empty": -4.54}}, "dipole_e_Å": 0.01}, {"state": "the arriving gas", "is": "a molecule of ZrC₁₁H₂₃N₃", "lengths_Å": {"Zr127–N148": 2.07}, "bonded_neighbours_Å": {"Zr127": "N157 2.06, N139 2.06, N148 2.07, C131 2.54, C132 2.56, C130 2.57, C129 2.59, C128 2.59", "N148": "C147 1.44, C149 1.45, Zr127 2.07"}, "bader_charges_e": {"Zr127": 2.31, "N148": -1.25}, "homo_lumo_gap_eV": {"r²SCAN+rVV10": 3.54, "HSE06-D3(BJ)": 4.41}}, {"state": "the adsorbed complex", "is": "a minimum off the path, the lowest that was found with the gas whole, which may lie at another site", "energy_eV": -1.16, "lengths_Å": {"Zr127–N148": 2.07, "N157–Ti100": 2.28, "N139–H126": 1.86}, "bonded_neighbours_Å": {"Ti100": "O113 1.82, O109 1.88, O91 1.89, O94 1.99, O83 2.06, N157 2.28", "H126": "O123 0.99", "Zr127": "N148 2.07, N139 2.13, N157 2.22, H161 2.24, C128 2.51, C129 2.53, C132 2.53, C131 2.55, C130 2.56, C156 2.62, C158 2.76", "N139": "C140 1.46, C138 1.47, Zr127 2.13", "N148": "C149 1.45, C147 1.45, Zr127 2.07", "N157": "C156 1.47, C158 1.48, Zr127 2.22, Ti100 2.28"}, "bader_charges_e": {"Ti100": 2.35, "H126": 0.61, "Zr127": 2.28, "N139": -1.23, "N148": -1.24, "N157": -1.18, "sum over the atoms from the gas": 0.21}, "gap_eV": {"r²SCAN+rVV10": 1.41, "HSE06-D3(BJ)": 2.32}, "dipole_e_Å": 0.97, "other_bonds_since_the_reactants": "Ti100–N157, Zr127–C156 and Zr127–H161 formed"}, {"state": "the path's start", "is": "no minimum, but the point from which DFT's free relaxation began, as the potential's search placed it", "energy_eV": -0.61, "lengths_Å": {"H125–N148": 2.9, "Zr127–O117": 4.26, "O118–H125": 0.97, "Zr127–N148": 2.07}}, {"state": "the path's end", "is": "a minimum", "energy_eV": -1.74, "lengths_Å": {"H125–N148": 1.02, "Zr127–O117": 2.52, "O118–H125": 2.26, "Zr127–N148": 2.38}, "bonded_neighbours_Å": {"O117": "H120 1.00, Ti107 1.88, Zr127 2.52", "O118": "Ti104 1.70", "H125": "N148 1.02", "Zr127": "N157 2.03, N139 2.04, N148 2.38, O117 2.52, C129 2.55, C132 2.57, C128 2.57, C131 2.60, C130 2.60, C138 2.81, C158 2.86", "N148": "H125 1.02, C149 1.48, C147 1.48, Zr127 2.38"}, "bader_charges_e": {"O117": -1.24, "O118": -1.09, "H125": 0.42, "Zr127": 2.32, "N148": -1.13}, "gap_eV": {"r²SCAN+rVV10": 0.93, "HSE06-D3(BJ)": 1.86}, "dipole_e_Å": 0.79}, {"state": "the surface after the step", "is": "a minimum", "lengths_Å": {"Zr127–O117": 2.17}, "stiff_vibrations_per_cm": [2545], "bonded_neighbours_Å": {"O117": "H120 1.03, Ti107 1.90, Zr127 2.17", "O118": "Ti104 1.69", "Zr127": "N157 2.01, N139 2.04, O117 2.17, C128 2.49, C132 2.50, C129 2.51, C131 2.55, C130 2.56, C158 2.76"}, "bader_charges_e": {"O117": -1.29, "O118": -1.06, "Zr127": 2.31}, "gap_eV": {"r²SCAN+rVV10": 1.1, "HSE06-D3(BJ)": 2.01}, "band_edges_from_the_vacuum_eV": {"r²SCAN+rVV10": {"highest_filled": -5.19, "lowest_empty": -4.09}, "HSE06-D3(BJ)": {"highest_filled": -5.75, "lowest_empty": -3.74}}, "dipole_e_Å": 0.58}, {"state": "the leaving gas", "is": "a molecule of C₂H₇N", "lengths_Å": {"H125–N148": 1.01}, "bonded_neighbours_Å": {"H125": "N148 1.01", "N148": "H125 1.01, C147 1.45, C149 1.45"}, "bader_charges_e": {"H125": 0.34, "N148": -1.03}, "homo_lumo_gap_eV": {"r²SCAN+rVV10": 5.15, "HSE06-D3(BJ)": 5.61}}]}, "structures": {"about": "Positions in Å of the reacting groups and the atoms that hold them, with the vacuum along +z. The slab is periodic in its plane, so two bonded atoms may be printed a cell apart. The minima and saddles are r²SCAN+rVV10's.", "the path's start": "Ti104 7.53 1.39 15.51; Ti107 3.77 1.44 15.54; O117 3.96 2.49 16.94; O118 7.34 2.46 17.01; H120 3.81 3.47 17.02; H125 6.53 2.35 17.53; Zr127 4.52 1.60 21.07; C128 5.18 0.58 23.36; C129 3.77 0.59 23.33; C130 3.34 1.94 23.37; C131 4.49 2.76 23.41; C132 5.63 1.92 23.40; H133 5.81 -0.30 23.34; H134 3.12 -0.28 23.31; H135 2.32 2.27 23.37; H136 4.50 3.84 23.46; H137 6.66 2.25 23.43; C138 6.15 -0.35 19.21; N139 5.08 -0.17 20.17; C140 4.46 -1.43 20.50; H141 6.89 -1.08 19.55; H142 5.75 -0.71 18.24; H143 6.66 0.60 19.02; H144 5.17 -2.14 20.96; H145 4.06 -1.92 19.59; H146 3.62 -1.29 21.19; C147 5.29 4.30 19.70; N148 5.75 3.04 20.24; C149 7.15 3.10 20.61; H150 5.41 5.13 20.42; H151 5.85 4.59 18.80; H152 4.23 4.24 19.43; H153 7.78 3.33 19.73; H154 7.35 3.89 21.36; H155 7.49 2.15 21.02; C156 1.85 3.11 20.56; N157 2.68 1.98 20.22; C158 2.01 1.09 19.30; H159 0.90 2.80 21.02; H160 1.60 3.70 19.66; H161 2.35 3.79 21.25; H162 1.06 0.71 19.72; H163 1.77 1.61 18.36; H164 2.65 0.24 19.04", "the path's end": "Ti104 7.58 1.34 15.50; Ti107 3.79 1.44 15.57; O117 4.05 2.31 17.21; O118 7.85 2.47 16.74; H120 3.85 3.29 17.13; H125 6.14 3.10 18.07; Zr127 4.25 1.83 19.68; C128 4.79 0.32 21.69; C129 3.58 0.98 21.98; C130 3.86 2.35 22.20; C131 5.23 2.55 21.97; C132 5.81 1.29 21.64; H133 4.90 -0.73 21.49; H134 2.60 0.52 22.05; H135 3.14 3.11 22.45; H136 5.76 3.48 22.08; H137 6.85 1.09 21.44; C138 5.43 -0.49 18.62; N139 4.09 -0.07 18.94; C140 3.18 -1.16 19.17; H141 5.85 -1.19 19.37; H142 5.49 -0.96 17.64; H143 6.12 0.37 18.56; H144 3.53 -1.84 19.96; H145 3.06 -1.77 18.26; H146 2.19 -0.79 19.45; C147 5.58 4.66 19.27; N148 6.05 3.26 19.08; C149 7.43 3.12 19.61; H150 5.46 4.85 20.33; H151 6.30 5.36 18.84; H152 4.62 4.79 18.77; H153 8.08 3.85 19.13; H154 7.42 3.30 20.68; H155 7.80 2.12 19.40; C156 2.09 4.18 20.23; N157 2.58 2.98 19.61; C158 1.54 2.29 18.88; H159 1.32 3.97 20.99; H160 1.63 4.85 19.49; H161 2.90 4.73 20.72; H162 0.67 2.06 19.51; H163 1.19 2.88 18.03; H164 1.91 1.34 18.46"}, "run_times": ["search for the step's paths with the learned potential PET-MAD and D3(BJ) (164 atoms): 8,385 s on 16 vCPUs (Intel Xeon).", "first guesses at the step's saddles with the learned potential PET-MAD and D3(BJ) (164 atoms): 763 s on 16 vCPUs (Intel Xeon).", "searches for saddles and their ends with a learned potential, and not DFT, 3 runs (164 atoms): 47 to 333 s each on one shared H100.", "relaxations with a learned potential, and not DFT, 2 runs (154 to 164 atoms): 54 to 80 s each on one shared H100.", "checks of the proposed structures with the learned potential PET-MAD and D3(BJ), 2 runs (164 atoms): 172 to 539 s each on 8 vCPUs (AMD EPYC).", "r²SCAN+rVV10 relaxation in our DFT code, with the learned potential PET-MAD choosing the steps, 14 runs (126 to 164 atoms): 84 to 2,007 s each on 16 vCPUs (AMD EPYC, AMD EPYC 9755, Intel Xeon).", "r²SCAN+rVV10 single point in our DFT code, with a search for lower electronic states, 19 runs (126 to 164 atoms): 269 to 2,736 s each on 16 vCPUs (AMD EPYC, AMD EPYC 9755, Intel Xeon, Intel Xeon 6975P-C, Intel Xeon Platinum 8375C, Intel Xeon Platinum 8488C).", "r²SCAN+rVV10 relaxation of a molecule in our DFT code, with the learned potential PET-MAD choosing the steps (38 atoms): 38 s on 16 vCPUs (AMD EPYC).", "r²SCAN+rVV10 single point of a molecule in our DFT code, with a search for lower electronic states, 2 runs (38 atoms): 39 to 161 s each on 16 vCPUs (AMD EPYC, Intel Xeon).", "r²SCAN+rVV10 search for saddles and their ends in our DFT code, with the learned potential PET-MAD choosing the steps, 2 runs (164 atoms): 4,754 to 14,837 s each on 16 vCPUs (AMD EPYC, Intel Xeon).", "search for the lowest product with the learned potential PET-MAD and D3(BJ) (164 atoms): 761 s on 16 vCPUs (Intel Xeon).", "relaxations with the learned potential PET-MAD and D3(BJ) (154 atoms): 196 s on 16 vCPUs (AMD EPYC).", "r²SCAN+rVV10 relaxation of a molecule in our DFT code, with the learned potential PET-MAD choosing the steps, 3 runs (10 atoms): 21 to 142 s each on 8 vCPUs (AMD EPYC, Intel Xeon).", "r²SCAN+rVV10 single point of a molecule in our DFT code, with a search for lower electronic states, 4 runs (10 atoms): 19 to 111 s each on 8 vCPUs (AMD EPYC, AMD EPYC 9755, Intel Xeon).", "rev-vdW-DF2 single point in our DFT code, with a search for lower electronic states, 3 runs (126 to 164 atoms): 136 to 605 s each on 16 vCPUs (AMD EPYC, AMD EPYC 9755, Intel Xeon).", "RPBE single point in our DFT code, with a search for lower electronic states, 3 runs (126 to 164 atoms): 178 to 357 s each on 16 vCPUs (AMD EPYC, AMD EPYC 9755).", "HSE06-D3(BJ) single point in our DFT code, with a search for lower electronic states, 2 runs (154 to 164 atoms): 47 to 57 s each on one H100.", "ωB97M-V single point in our DFT code, with a search for lower electronic states, 2 runs (154 to 164 atoms): 134 to 145 s each on one H100.", "r²SCAN+rVV10 single point in our DFT code, with a search for lower electronic states, 3 runs (126 to 164 atoms): 808 to 1,084 s each on 32 vCPUs (AMD EPYC, AMD EPYC 9755, Intel Xeon).", "rev-vdW-DF2 single point of a molecule in our DFT code, with a search for lower electronic states (38 atoms): 43 s on 16 vCPUs (Intel Xeon).", "RPBE single point of a molecule in our DFT code, with a search for lower electronic states (38 atoms): 23 s on 16 vCPUs (Intel Xeon).", "HSE06-D3(BJ) single point of a molecule in our DFT code, with a search for lower electronic states (38 atoms): 10 s on one H200.", "rev-vdW-DF2 single point of a molecule in our DFT code, with a search for lower electronic states (10 atoms): 15 s on 8 vCPUs (AMD EPYC).", "RPBE single point of a molecule in our DFT code, with a search for lower electronic states (10 atoms): 8 s on 8 vCPUs (AMD EPYC).", "HSE06-D3(BJ) single point of a molecule in our DFT code, with a search for lower electronic states (10 atoms): 19 s on 8 vCPUs (AMD EPYC).", "HSE06-D3(BJ) single point in our DFT code, with a search for lower electronic states (126 atoms): 34 s on one H200.", "rev-vdW-DF2 single points on 3 structures in our DFT code, with a search for lower electronic states (164 atoms): 2,196 s on 16 vCPUs (AMD EPYC 9755).", "RPBE single points on 3 structures in our DFT code, with a search for lower electronic states (164 atoms): 1,528 s on 16 vCPUs (AMD EPYC 9755).", "HSE06-D3(BJ) single points on 3 structures in our DFT code, with a search for lower electronic states (164 atoms): 126 s on one H100.", "r²SCAN+rVV10 single points on 3 structures in our DFT code, with a search for lower electronic states (164 atoms): 3,891 s on 32 vCPUs (AMD EPYC 9755).", "r²SCAN+rVV10 force constants by finite differences in our DFT code, 11 runs (38 to 164 atoms): 513 to 6,664 s each on 16 vCPUs (AMD EPYC, AMD EPYC 9755, Intel Xeon, Intel Xeon 6975P-C).", "r²SCAN+rVV10 force constants by finite differences in our DFT code (10 atoms): 179 s on 8 vCPUs (AMD EPYC).", "rev-vdW-DF2 single points on 4 structures in our DFT code, with a search for lower electronic states (164 atoms): 1,840 s on 16 vCPUs (AMD EPYC 9755).", "RPBE single points on 4 structures in our DFT code, with a search for lower electronic states (164 atoms): 1,423 s on 16 vCPUs (Intel Xeon 6975P-C).", "HSE06-D3(BJ) single points on 4 structures in our DFT code, with a search for lower electronic states (164 atoms): 163 s on one H100.", "r²SCAN+rVV10 single points on 4 structures in our DFT code, with a search for lower electronic states (164 atoms): 4,980 s on 32 vCPUs (Intel Xeon)."]}